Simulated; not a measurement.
{"series": "NH2*, on the clean faces of conductors", "what_changes": "the face", "about": "These values are gathered from the members' own records, and the series may have further members that aren't given here. A pair of members is compared in the methods that have both. The methods disagree on it if two put it in opposite orders, each by more than any stated margin, and it's otherwise too close to tell if one is within that margin. Signs are counted likewise. A percentage is null where the mean size is within the margin. Agreement between methods doesn't show that they're right.", "quantities": [{"quantity": "the energy of NH3(g) → NH2* + 0.5 H2(g), in eV", "methods_and_checks": ["Plane-wave PAW DFT. rev-vdW-DF2 made the structures and vibrations, from starts that learned potentials proposed, and r²SCAN+rVV10, optB88-vdW and RPBE are single points on those structures. optB88-vdW is close kin to rev-vdW-DF2, so their agreement shows little, and RPBE has no dispersion, so it binds large fragments too weakly. A star marks what is adsorbed. Each fragment is alone in its cell on a clean face, where a film that grows is crowded and rough. Energies are electronic, with no zero-point energy unless they say so. Against 9 binding energies of H, O and small molecules on Ru, Rh and Ir, derived from measurements, the mean absolute error was 0.33 eV (29% of the mean size) in rev-vdW-DF2, 0.49 (43%) in r²SCAN+rVV10, 0.33 (29%) in optB88-vdW and 0.29 (25%) in RPBE. In rev-vdW-DF2, all of them were too strong. RPBE's error is mostly that of NH₃ and two alkanes, which it binds too weakly or not at all. In rev-vdW-DF2, 7 differences between them of over 0.2 eV (0.61 on average) were 25% off, and 100% had the right sign. So rev-vdW-DF2 missed our pass mark (0.2 eV and 25%, with differences under 50% off and 85% right in sign). Trends between faces are barely tested. No measured case had a halogen, a precursor or a large ligand, or was on Mo or a compound."], "members": [{"member": "Al₃Sc(111)", "rev-vdW-DF2": -1.03, "r²SCAN+rVV10": -1.1, "optB88-vdW": -1.1, "RPBE": -0.57}, {"member": "Al₃Ta(110)", "rev-vdW-DF2": -1.2, "r²SCAN+rVV10": -1.26, "optB88-vdW": -1.26, "RPBE": -0.84}, {"member": "Al₃Ti(110)", "rev-vdW-DF2": -1.06, "r²SCAN+rVV10": -1.14, "optB88-vdW": -1.12, "RPBE": -0.69}, {"member": "C49-TiSi₂(021)", "rev-vdW-DF2": -1.39, "r²SCAN+rVV10": -1.52, "optB88-vdW": -1.4, "RPBE": -0.89}, {"member": "C54-TiSi₂(111)", "rev-vdW-DF2": -0.77, "r²SCAN+rVV10": -0.83, "optB88-vdW": -0.77, "RPBE": -0.32}, {"member": "C54-TiSi₂(131)", "rev-vdW-DF2": -1.11, "r²SCAN+rVV10": -1.17, "optB88-vdW": -1.15, "RPBE": -0.63}, {"member": "CoAl(110)", "rev-vdW-DF2": -0.62, "r²SCAN+rVV10": -0.73, "optB88-vdW": -0.66, "RPBE": -0.11}, {"member": "CoSi(100)", "note": "It has a moment, but r²SCAN+rVV10 would make the whole slab a magnet. So that method ran without spin, and its energy includes rev-vdW-DF2's change with spin, of -0.00 eV.", "rev-vdW-DF2": -0.94, "r²SCAN+rVV10": -1.05, "optB88-vdW": -0.96, "RPBE": -0.54}, {"member": "CoSi₂(110)", "rev-vdW-DF2": -1.04, "r²SCAN+rVV10": -1.17, "optB88-vdW": -1.06, "RPBE": -0.58}, {"member": "CoSi₂(111)", "rev-vdW-DF2": -0.86, "r²SCAN+rVV10": -1.07, "optB88-vdW": -0.85, "RPBE": -0.41}, {"member": "CsCl-type RuSi(110)", "rev-vdW-DF2": -0.31, "r²SCAN+rVV10": -0.32, "optB88-vdW": -0.36, "RPBE": 0.18}, {"member": "Cu(111)", "rev-vdW-DF2": 0.07, "r²SCAN+rVV10": -0.1, "optB88-vdW": 0.05, "RPBE": 0.58}, {"member": "D0₂₃-ZrAl₃(110)", "rev-vdW-DF2": -1.52, "r²SCAN+rVV10": -1.63, "optB88-vdW": -1.56, "RPBE": -1.15}, {"member": "HfN(100)", "rev-vdW-DF2": -1.13, "r²SCAN+rVV10": -1.34, "optB88-vdW": -1.25, "RPBE": -0.69}, {"member": "HfSi(210)", "rev-vdW-DF2": -0.85, "r²SCAN+rVV10": -0.86, "optB88-vdW": -0.89, "RPBE": -0.3}, {"member": "Ir(100)", "rev-vdW-DF2": -1.09, "r²SCAN+rVV10": -1.22, "optB88-vdW": -1.08, "RPBE": -0.54}, {"member": "Ir(111)", "rev-vdW-DF2": -0.5, "r²SCAN+rVV10": -0.61, "optB88-vdW": -0.47, "RPBE": 0.08}, {"member": "Ir(211)", "rev-vdW-DF2": -1.3, "r²SCAN+rVV10": -1.43, "optB88-vdW": -1.29, "RPBE": -0.83}, {"member": "IrAl(110)", "rev-vdW-DF2": -0.53, "r²SCAN+rVV10": -0.6, "optB88-vdW": -0.55, "RPBE": -0.02}, {"member": "IrSi(011)", "rev-vdW-DF2": -0.93, "r²SCAN+rVV10": -1.07, "optB88-vdW": -0.95, "RPBE": -0.58}, {"member": "MnP-type RhSi(011)", "rev-vdW-DF2": -0.89, "r²SCAN+rVV10": -0.99, "optB88-vdW": -0.95, "RPBE": -0.57}, {"member": "Mo(110)", "rev-vdW-DF2": -1.24, "r²SCAN+rVV10": -1.3, "optB88-vdW": -1.27, "RPBE": -0.73}, {"member": "Mo(111)", "rev-vdW-DF2": -1.22, "r²SCAN+rVV10": -1.33, "optB88-vdW": -1.25, "RPBE": -0.76}, {"member": "Mo(321)", "rev-vdW-DF2": -1.72, "r²SCAN+rVV10": -1.87, "optB88-vdW": -1.75, "RPBE": -1.31}, {"member": "Mo₃Si(110)", "rev-vdW-DF2": -0.87, "r²SCAN+rVV10": -0.9, "optB88-vdW": -0.88, "RPBE": -0.39}, {"member": "Mo₅Si₃(110)", "rev-vdW-DF2": -1.24, "r²SCAN+rVV10": -1.29, "optB88-vdW": -1.27, "RPBE": -0.76}, {"member": "NbSi₂(10-12)", "rev-vdW-DF2": -1.27, "r²SCAN+rVV10": -1.39, "optB88-vdW": -1.29, "RPBE": -0.79}, {"member": "Ni(111)", "rev-vdW-DF2": -0.42, "r²SCAN+rVV10": -0.5, "optB88-vdW": -0.43, "RPBE": 0.13}, {"member": "NiAl(100)", "rev-vdW-DF2": -1.77, "r²SCAN+rVV10": -1.9, "optB88-vdW": -1.84, "RPBE": -1.36}, {"member": "NiAl(110)", "rev-vdW-DF2": -0.45, "r²SCAN+rVV10": -0.46, "optB88-vdW": -0.53, "RPBE": 0.02}, {"member": "NiSi(010)", "rev-vdW-DF2": -0.97, "r²SCAN+rVV10": -1.1, "optB88-vdW": -0.99, "RPBE": -0.49}, {"member": "NiSi(111)", "rev-vdW-DF2": -1.04, "r²SCAN+rVV10": -1.2, "optB88-vdW": -1.08, "RPBE": -0.68}, {"member": "Ni₂Al₃(10-11)", "rev-vdW-DF2": -1.64, "r²SCAN+rVV10": -1.74, "optB88-vdW": -1.7, "RPBE": -1.3}, {"member": "Pt(111)", "rev-vdW-DF2": -0.17, "r²SCAN+rVV10": -0.31, "optB88-vdW": -0.14, "RPBE": 0.44}, {"member": "PtSi(011)", "rev-vdW-DF2": -1.15, "r²SCAN+rVV10": -1.35, "optB88-vdW": -1.18, "RPBE": -0.84}, {"member": "Rh(100)", "rev-vdW-DF2": -0.82, "r²SCAN+rVV10": -0.93, "optB88-vdW": -0.82, "RPBE": -0.26}, {"member": "Rh(111)", "rev-vdW-DF2": -0.48, "r²SCAN+rVV10": -0.57, "optB88-vdW": -0.48, "RPBE": 0.08}, {"member": "Rh(211)", "rev-vdW-DF2": -0.99, "r²SCAN+rVV10": -1.08, "optB88-vdW": -1.0, "RPBE": -0.52}, {"member": "RhAl(110)", "rev-vdW-DF2": -0.51, "r²SCAN+rVV10": -0.58, "optB88-vdW": -0.55, "RPBE": -0.01}, {"member": "Ru(0001)", "rev-vdW-DF2": -0.75, "r²SCAN+rVV10": -0.81, "optB88-vdW": -0.73, "RPBE": -0.18}, {"member": "Ru(10-11)", "rev-vdW-DF2": -1.01, "r²SCAN+rVV10": -1.08, "optB88-vdW": -1.02, "RPBE": -0.47}, {"member": "Ru(10-15)", "rev-vdW-DF2": -1.28, "r²SCAN+rVV10": -1.37, "optB88-vdW": -1.29, "RPBE": -0.83}, {"member": "RuAl(100)", "rev-vdW-DF2": -1.09, "r²SCAN+rVV10": -1.05, "optB88-vdW": -1.17, "RPBE": -0.75}, {"member": "RuAl(110)", "rev-vdW-DF2": -0.64, "r²SCAN+rVV10": -0.73, "optB88-vdW": -0.63, "RPBE": -0.15}, {"member": "ScSi(010)", "rev-vdW-DF2": -1.39, "r²SCAN+rVV10": -1.45, "optB88-vdW": -1.48, "RPBE": -1.01}, {"member": "TaSi₂(10-12)", "rev-vdW-DF2": -1.23, "r²SCAN+rVV10": -1.36, "optB88-vdW": -1.24, "RPBE": -0.74}, {"member": "TiN(100)", "rev-vdW-DF2": -0.32, "r²SCAN+rVV10": -0.47, "optB88-vdW": -0.44, "RPBE": -0.01}, {"member": "TiSi(210)", "rev-vdW-DF2": -0.73, "r²SCAN+rVV10": -0.74, "optB88-vdW": -0.75, "RPBE": -0.27}, {"member": "Ti₅Si₃(0001)", "note": "It has no spin in r²SCAN+rVV10, which would make the slab a stronger magnet. Its energy includes rev-vdW-DF2's change with spin less the clean slab's, of -0.04 eV. It had the program's warning on its electronic state: unconfirmed state.", "rev-vdW-DF2": -1.58, "r²SCAN+rVV10": -1.66, "optB88-vdW": -1.59, "RPBE": -0.96}, {"member": "W(110)", "rev-vdW-DF2": -1.36, "r²SCAN+rVV10": -1.45, "optB88-vdW": -1.36, "RPBE": -0.85}, {"member": "ZrSi₂(021)", "rev-vdW-DF2": -1.48, "r²SCAN+rVV10": -1.6, "optB88-vdW": -1.49, "RPBE": -0.99}, {"member": "hexagonal MoSi₂(10-11)", "rev-vdW-DF2": -1.24, "r²SCAN+rVV10": -1.4, "optB88-vdW": -1.27, "RPBE": -0.72}, {"member": "tetragonal MoSi₂(110)", "rev-vdW-DF2": -0.89, "r²SCAN+rVV10": -0.91, "optB88-vdW": -0.91, "RPBE": -0.36}, {"member": "tetragonal MoSi₂(112)", "rev-vdW-DF2": -1.0, "r²SCAN+rVV10": -1.1, "optB88-vdW": -1.05, "RPBE": -0.7}, {"member": "tetragonal WSi₂(112)", "rev-vdW-DF2": -1.07, "r²SCAN+rVV10": -1.18, "optB88-vdW": -1.11, "RPBE": -0.77}, {"member": "β-Mo₂N(001)", "rev-vdW-DF2": -1.06, "r²SCAN+rVV10": -1.12, "optB88-vdW": -1.09, "RPBE": -0.49}, {"member": "γ-TiAl(110)", "rev-vdW-DF2": -1.01, "r²SCAN+rVV10": -1.05, "optB88-vdW": -1.07, "RPBE": -0.6}, {"member": "δ-Ni₂Si(100)", "rev-vdW-DF2": -0.8, "r²SCAN+rVV10": -0.93, "optB88-vdW": -0.8, "RPBE": -0.32}, {"member": "ε-TaN(10-11)", "rev-vdW-DF2": -1.95, "r²SCAN+rVV10": -2.09, "optB88-vdW": -2.02, "RPBE": -1.45}, {"member": "η₂-CuAl(001)", "rev-vdW-DF2": -1.26, "r²SCAN+rVV10": -1.25, "optB88-vdW": -1.37, "RPBE": -0.86}, {"member": "θ-CuAl₂(001)", "rev-vdW-DF2": -1.25, "r²SCAN+rVV10": -1.5, "optB88-vdW": -1.3, "RPBE": -0.85}, {"member": "θ-CuAl₂(101)", "rev-vdW-DF2": -0.95, "r²SCAN+rVV10": -1.13, "optB88-vdW": -0.99, "RPBE": -0.57}], "agreement": {"margin": 0.05, "all methods but RPBE": {"on_each_member's_sign": {"agree": 61, "disagree": 1}, "on_each_pair's_order": {"agree": 1617, "disagree": 25, "too_close_to_tell": 249}}, "all methods": {"on_each_member's_sign": {"agree": 52, "disagree": 6, "too_close_to_tell": 4}, "on_each_pair's_order": {"agree": 1560, "disagree": 60, "too_close_to_tell": 271}}, "r²SCAN+rVV10 against rev-vdW-DF2": {"on_each_member's_sign": {"agree": 61, "disagree": 1}, "on_each_pair's_order": {"agree": 1648, "disagree": 6, "too_close_to_tell": 237}, "mean_difference": -0.0989, "mean_absolute_difference_as_percent_of_the_mean_size": 10.0, "mean_absolute_difference_in_changes_between_members_as_percent_of_their_mean_size": 14.2}, "optB88-vdW against rev-vdW-DF2": {"on_each_member's_sign": {"agree": 61, "disagree": 0, "too_close_to_tell": 1}, "on_each_pair's_order": {"agree": 1688, "disagree": 0, "too_close_to_tell": 203}, "mean_difference": -0.0313, "mean_absolute_difference_as_percent_of_the_mean_size": 3.5, "mean_absolute_difference_in_changes_between_members_as_percent_of_their_mean_size": 8.4}, "RPBE against rev-vdW-DF2": {"on_each_member's_sign": {"agree": 53, "disagree": 5, "too_close_to_tell": 4}, "on_each_pair's_order": {"agree": 1617, "disagree": 23, "too_close_to_tell": 251}, "mean_difference": 0.459, "mean_absolute_difference_as_percent_of_the_mean_size": 45.6, "mean_absolute_difference_in_changes_between_members_as_percent_of_their_mean_size": 20.8}}}]}